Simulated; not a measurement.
{"formula": "CsRbLiI3", "space_group": "Cmcm", "property": "refractive index and optical absorption", "method": {"name": "r²SCAN+rVV10 by independent particles, moved to HSE06's gap, without excitons, local fields, phonons or spin–orbit coupling", "program": "dft", "known_error": "In our tests on 54 crystals with direct gaps over 1.2 eV, it missed the refractive index measured below the gap by 3% on average, while Abbe numbers were about a quarter too high, and absorption near the edge was often only half the measured."}, "notes": ["If p, d or f levels of I form a band edge, spin–orbit coupling mixes them, which can shrink the spread between polarisations.", "The onsets rest on HSE06's gap, which is too narrow in such halides, and leave out excitons, which lower a real edge and so take back part of that error. In our tests on five, that gap lay from 1.5 eV under the measured edge of absorption to 0.3 above it.", "The remaining notes are on the crystal's structure and ground state.", "The gap of a halide in r²SCAN+rVV10 is typically 25 to 35% too narrow, by our tests.", "With spin–orbit coupling a gap in r²SCAN+rVV10 is usually too narrow, so it needn't be nearer the real one than the gap without."], "caution": "Some of these results are doubtful; see the notes after them.", "structure": {"cell": {"a": 4.593, "b": 25.768, "c": 8.443}, "sites": [["Cs", "4c", 0, 0.1739, 0.25], ["Rb", "4c", 0, 0.9951, 0.25], ["Li", "4c", 0, 0.3522, 0.25], ["I", "4c", 0, 0.7921, 0.25], ["I", "8f", 0, 0.4176, 0.5056]], "relaxed_in": "r²SCAN+rVV10", "starting_structure": "a calculated one, made by putting other elements into a structure from the Materials Project or the Crystallography Open Database and relaxing it with the learned potential PET-OMat"}, "values": {"refractive_index_at_long_wavelengths": 1.8, "electronic_permittivity": 3.22, "refractive_index_at_589_nm": 1.84, "refractive_index_at_589_nm_by_polarisation": {"along a": 1.83, "along b": 1.85, "along c": 1.83}, "birefringence_at_long_wavelengths": 0.013, "birefringence_at_589_nm": 0.015, "abbe_number": 27, "onset_of_direct_absorption_at_1_per_μm_eV": 5.05, "onset_above_band_gap_eV": 0.28, "onset_of_direct_absorption_at_10_per_μm_eV": 5.77, "direct_absorption_at_589_nm_per_μm": 0, "efficiency_of_an_ideal_solar_cell_0.5_μm_thick_by_direct_absorption_percent": 0.0}, "ground_state": {"method": "r²SCAN+rVV10", "program": "dft", "energy_above_hull_meV_per_atom": 6, "magnetic_order": "none"}, "notes_on_the_results": {"notes": ["Every transition is moved up by 0.44 eV, which makes the least direct gap 4.85 eV, as in HSE06. The band gap in HSE06 is 4.77 eV, and without phonons nothing is absorbed between the two.", "The transition across r²SCAN+rVV10's least direct gap, at Γ, is allowed: its Kane energy 2|p|²/m is 1.42 eV, as a mean over polarisations (0.00 along a, 0.00 along b and 4.3 along c). That is summed over the 2 transitions within about 0.03 eV of the lowest.", "Some polarisation reaches 1 per μm at 4.90 eV, and at 5.08 eV all of them do, a spread of 0.18 eV. By axis, it is first reached at 5.08 eV along a, 5.08 eV along b and 4.90 eV along c.", "Up to 12 eV, the mean ε₂, smoothed by 0.1 eV, has a peak of 6.1 at 7.0 eV.", "Spin–orbit coupling, which is left out, narrows the least direct gap by 0.28 eV, and may move the onsets by as much."]}, "run_times": {"this_property": ["HSE06 single point with band energies (12 atoms, 36 k-points, bands at 3 k-points): 30 s on 32 vCPUs (Intel Xeon).", "r²SCAN+rVV10 single point with independent-particle optics (12 atoms, 36 k-points, 155 bands, k·p interpolation between the k-points): 49 s on 4 vCPUs (AMD EPYC).", "r²SCAN+rVV10 single point with independent-particle optics (12 atoms, 36 k-points, 1 k-point for the optics, 38 empty bands): 26 s on 4 vCPUs (AMD EPYC).", "Together these used 21 vCPU-minutes."]}}